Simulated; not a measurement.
{"formula": "Ba2PtGe", "space_group": "R3m", "property": "orbital make-up of the electronic states", "method": {"name": "r²SCAN+rVV10, with Löwdin's projections of the states", "program": "our DFT code", "known_error": "In our tests on 61 crystals, our DFT code and VASP agreed within 0.05 eV on a centre and 1 point on a share nine times in ten, but another choice of orbitals often changes a share by 10 to 60% of itself, and typically moves a centre by 0.1 eV, or by 0.3 for an early metal's d and 0.7 for a metal's p."}, "notes": ["Our DFT code projects the states on free atoms' orbitals, made orthogonal by Löwdin's method, and our own script averages over energy, so counts and shares are approximate.", "A shell's centre is the mean energy of the middle 80% of its filled states, over all its element's atoms, and its marks are the means around their 10% and 90% points. Its count includes its share of the bonds, so a formally empty shell has one too.", "Energies are from the Fermi level, and states are counted down to −12 eV, or −17 for Ba 5p, Ge 4s and Ge 4p. A shell may have gaps between its marks, so its centre is a mean and needn't be a level. Weight in a distant band can pull a mark far out, and the centre too.", "Densities of states are of both spins, and are converged to about 5%, except beside narrow peaks and in dips. Those at the Fermi level are averaged over about 0.1 eV, so beside a steep edge they take in its tail.", "The rest of the states lies in shells that aren't named, such as most elements' outer s, or in no orbital, as between the atoms. Most metals' empty p shells aren't projected on, so their neighbours' counts and shares take in part of that weight.", "The empty d shell of Ba is projected on for the shares, and not for the counts.", "The d shell of Ba is wide enough to take in part of the neighbours' states, so its weight at the Fermi level can be too high.", "These states are calculated without spin–orbit coupling, which would split Ba 5p and Pt 5d."], "values": {"filled_shells": {"Ba 5p": {"electrons_per_atom": 6.0, "centre_eV": -13.98, "lower_mark_eV": -14.2, "upper_mark_eV": -13.7}, "Pt 5d": {"electrons_per_atom": 9.2, "centre_eV": -3.15, "lower_mark_eV": -4.2, "upper_mark_eV": -1.8}, "Ge 4s": {"electrons_per_atom": 1.7, "centre_eV": -8.25, "lower_mark_eV": -9.7, "upper_mark_eV": -2.9}, "Ge 4p": {"electrons_per_atom": 3.6, "centre_eV": -2.32, "lower_mark_eV": -5.6, "upper_mark_eV": -0.2}}, "states_at_the_fermi_level_per_eV_per_atom": 0.59, "mean_states_per_eV_per_atom_in_ranges_from_the_fermi_level": {"−1.5 to 0 eV": 0.66, "−0.3 to 0 eV": 0.92, "0 to 0.3 eV": 0.54, "0 to 1.5 eV": 0.87}, "shares_at_the_fermi_level_percent": {"Ba 5d": 44, "Ge 4p": 27, "Pt 5d": 12, "Ge 4s": 1, "the rest": 16}, "states_at_the_fermi_level_per_eV_per_atom_of_its_element": {"Ba 5d": 0.52, "Pt 5d": 0.28, "Ge 4s": 0.028, "Ge 4p": 0.63}}, "structure": {"cell": {"a": 4.469, "c": 26.478}, "sites": [["Ba", "3a", 0, 0, 0], ["Ba", "3a", 0, 0, 0.1579], ["Pt", "3a", 0, 0, 0.4123], ["Ge", "3a", 0, 0, 0.7456]], "relaxed_in": "r²SCAN+rVV10", "starting_structure": "a calculated one from the Alexandria database"}, "ground_state": {"method": "r²SCAN+rVV10", "program": "our DFT code", "energy_above_hull_meV_per_atom": 87, "magnetic_order": "none"}, "notes_on_the_results": {"notes": ["Within 1.5 eV of the Fermi level the density of states, per eV and atom and averaged over about 0.1 eV, is highest (1.56) at +1.30 eV. Within 1.5 eV of the Fermi level it is lowest (0.21) at −1.35 eV."]}, "run_times": {"this_property": ["Our DFT code, r²SCAN+rVV10 single point with density of states, 2 runs (4 atoms, 9×9×9 k-mesh, 17×17×17 k-mesh for the density of states): 35 s each on 16 vCPUs (AMD EPYC).", "Of these, the runs added for the analysis of the shells (methods run: r²SCAN+rVV10) used 9.3 vCPU-minutes.", "Of these, the runs added for the analysis of the Fermi level (methods run: r²SCAN+rVV10) used 9.3 vCPU-minutes.", "A calculation may also rest on runs that weren't added for it."]}}